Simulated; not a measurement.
{"formula": "Ba3LaV3O12", "space_group": "Cm", "property": "effective masses", "method": {"name": "r²SCAN without spin–orbit coupling or phonons, as the bare bands' conductivity masses, averaged over each edge's carriers at 300 K", "program": "The DFT code and BoltzTraP2 26.3.1"}, "notes": ["A carrier's mass is the harmonic mean over directions.", "The distance to the next band is the least at one k-point, among the states within 0.1 eV of the edge.", "A density-of-states mass gives the effective density of states at 300 K, and can lie under the conductivity mass where a band isn't parabolic.", "Values are capped at 50 mₑ. A heavier mass is only rough, and the interpolation's noise can make it far too light.", "The calculated cell is nearly 3 copies of a smaller one. That folds the bands, so the next band can be the same one, brought from another wavevector.", "The remaining notes are on the crystal's structure and ground state.", "In our tests on thirteen oxides of pentavalent V, the gap in r²SCAN was from 13% narrower than the measured one to 30% wider, and more often wider."], "caution": "Some of these results are doubtful; see the notes after them.", "structure": {"cell": {"a": 21.963, "b": 5.66, "c": 9.523, "beta": 93.64}, "sites": [["Ba", "2a", 0, 0, 0], ["Ba", "2a", 0.0573, 0, 0.6491], ["Ba", "2a", 0.1938, 0, 0.004], ["Ba", "2a", 0.3953, 0, 0.985], ["Ba", "2a", 0.539, 0, 0.3088], ["Ba", "2a", 0.8643, 0, 0.6476], ["La", "2a", 0.3187, 0, 0.3281], ["La", "2a", 0.6802, 0, 0.6362], ["V", "2a", 0.1414, 0, 0.3542], ["V", "2a", 0.2597, 0, 0.6536], ["V", "2a", 0.4605, 0, 0.6546], ["V", "2a", 0.5935, 0, 0.9654], ["V", "2a", 0.8002, 0, 0.0057], ["V", "2a", 0.9224, 0, 0.3119], ["O", "2a", 0.0875, 0, 0.2183], ["O", "2a", 0.189, 0, 0.7146], ["O", "2a", 0.2122, 0, 0.2906], ["O", "2a", 0.3138, 0, 0.785], ["O", "2a", 0.3987, 0, 0.529], ["O", "2a", 0.5212, 0, 0.0284], ["O", "2a", 0.5305, 0, 0.5881], ["O", "2a", 0.6436, 0, 0.1045], ["O", "2a", 0.7452, 0, 0.8655], ["O", "2a", 0.8495, 0, 0.3638], ["O", "2a", 0.8705, 0, 0.9397], ["O", "2a", 0.9701, 0, 0.4585], ["O", "4b", 0.1032, 0.2531, 0.8655], ["O", "4b", 0.129, 0.2411, 0.4594], ["O", "4b", 0.2648, 0.2487, 0.5512], ["O", "4b", 0.2972, 0.2461, 0.104], ["O", "4b", 0.436, 0.2546, 0.2129], ["O", "4b", 0.4569, 0.2408, 0.7615]], "relaxed_in": "r²SCAN", "starting_structure": "a calculated one from the Materials Project"}, "values": {"electron_mass_mₑ": 5.9, "electron_masses_by_direction_mₑ": {"along b": 2.4, "normal to the bc plane": 14, "along c": "over 50"}, "electron_density_of_states_mass_mₑ": 5.2, "effective_density_of_conduction_states_at_300_K_per_cm3": 3e+20, "distance_to_the_next_conduction_band_eV": 0.04, "hole_mass_mₑ": 21, "hole_masses_by_direction_mₑ": {"along b": 12, "at 30° from [101]": 22, "at 13° from [10−1]": "over 50"}, "hole_density_of_states_mass_mₑ": 14, "effective_density_of_valence_states_at_300_K_per_cm3": 1.3e+21, "distance_to_the_next_valence_band_eV": 0.01}, "ground_state": {"method": "r²SCAN", "program": "dft", "energy_above_hull_meV_per_atom": 49, "magnetic_order": "none"}, "notes_on_the_results": {"notes": ["Electrons: 2.38 mₑ along b, 13.6 normal to the bc plane and 66 along c, with a harmonic mean of 5.91. Their density-of-states mass, with all bands and valleys, is 5.22 mₑ. At the edge's own wavevector, the next band lies 0.17 eV higher. Among the states within 0.1 eV of the edge, that vertical distance falls to about 0.04 eV.", "Holes: 12.1 mₑ along b, 22.1 at 30° from [101] and 82 at 13° from [10−1], with a harmonic mean of 21.4. Their density-of-states mass, with all bands and valleys, is 13.9 mₑ. At the edge's own wavevector, the next band lies 0.01 eV lower. Among the states within 0.1 eV of the edge, that vertical distance is no smaller."], "on_the_method": {"known_error": "We have no test on bands as narrow as its electrons' and holes', whose masses depend strongly on the functional, and whose real carriers often hop as small polarons."}}, "run_times": {"this_property": ["r²SCAN single point with band energies, 4 runs (38 atoms, 16 k-points): from 30 s (bands at 36 k-points) to 4.0 min (bands at 320 k-points) on 16 vCPUs (AMD EPYC), summing to 8.5 min.", "BoltzTraP2, band interpolation and Boltzmann transport (38 atoms, 19 bands, 115 irreducible k-points): 6 s on 4 vCPUs (AMD EPYC).", "Together these used 2.3 vCPU-hours."]}}